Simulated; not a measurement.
{"formula": "Si2(CN2)N2", "space_group": "Aea2", "property": "point defect", "of": {"defect": "interstitial Fe"}, "method": {"name": "HSE06 supercell at one k-point, with the atoms relaxed from where r²SCAN left them after a search in PBEsol, and corrected for its size, with r²SCAN's changes of energy in a larger supercell of 168 atoms", "program": "VASP 6.6.1, with our DFT code for the band gap and the permittivities, and pydefect 0.10.1 for the correction", "known_error": "Twelve levels of V to Ni in five semiconductors, none an oxide or halide, lay 0.2 eV too near the valence band on average and up to 0.75; those tests had no larger supercell and no relaxation in the hybrid. This method failed a later check on impurities of many sorts, though it would have passed without the cases in Ge. It missed 11 of 52 measured levels, and we allowed at most a fifth. With each missed one put at a band edge, it was off by 17% of the gap on average, and a guess of mid-gap by 24%. That leaves out 54 more, which it hadn't settled or hadn't been run for. Of the 33 in hosts other than Ge it missed 2, and was off by 9%, against that guess's 24%."}, "notes": ["Charges from +4 to −4 were calculated, in a supercell of 84 atoms whose images lie 10.9 Å apart. There, at one mean-value k-point, away from Γ, VASP relaxed 73 defect structures with PBEsol, and then, with r²SCAN, the best at each charge that the defect held. A relaxation stops, often at its first step in the second functional, once it is predicted to gain under 4 meV more in the first or 8 meV in the second, and that gain is counted. One that runs out of steps may have up to 50 meV left. The size correction (after Kumagai and Oba) uses a static permittivity of 4.9 to 8.8 by axis.", "Only its likeliest places were calculated, so a lower one may have been missed. Only the nearest neighbours are listed, so longer bonds may be left out.", "The remaining notes are on the crystal's structure and ground state.", "The gap in r²SCAN is typically 20 to 30% too narrow, by our tests."], "caution": "Some of these results are doubtful; see the notes after them.", "structure": {"cell": {"a": 5.469, "b": 13.925, "c": 4.85}, "sites": [["Si", "8b", 0.0971, 0.2023, 0], ["C", "4a", 0, 0, 0.0489], ["N", "8b", 0.0286, 0.0856, 0.0551], ["N", "8b", 0.1257, 0.2281, 0.6543]], "relaxed_in": "r²SCAN", "starting_structure": "a calculated one from the Materials Project"}, "values": {"host_band_gap_eV": 5.79, "stable_charges": [2, 1, 0, -1, -2, -3], "transition_levels": [{"charges": "+2/+1", "above_valence_band_eV": 2.23, "below_conduction_band_eV": 3.56}, {"charges": "+1/0", "above_valence_band_eV": 3.39, "below_conduction_band_eV": 2.4}, {"charges": "0/-1", "above_valence_band_eV": 3.82, "below_conduction_band_eV": 1.97}, {"charges": "-1/-2", "above_valence_band_eV": 4.61, "below_conduction_band_eV": 1.18}, {"charges": "-2/-3", "above_valence_band_eV": 5.64, "below_conduction_band_eV": 0.15}], "capture_of_a_carrier": {"charge_before": 0, "captures": "hole", "zero_phonon_line_eV": 3.39, "relaxation_energy_eV": 1.38, "mean_phonon_energy_meV": 80, "huang_rhys_factor": 17.3, "classical_barrier_to_nonradiative_capture_eV": 0.73, "emission_peak_if_radiative_eV": 2.01, "emission_width_at_300_K_eV": 0.82}}, "ground_state": {"method": "r²SCAN", "program": "our DFT code", "energy_above_hull_meV_per_atom": 85, "magnetic_order": "none"}, "notes_on_the_results": {"notes": ["VASP then relaxed the perfect cell and eight of the defect's structures in HSE06, on the same lattice. The perfect cell's atoms moved by up to 0.02 Å, which gained 0.03 eV, and the defect's structures were given the same moves beforehand. The valence-band top is the perfect cell's highest level, moved by r²SCAN's step from its k-point to the true top. The gap of 5.79 eV is HSE06's by our DFT code on r²SCAN's structure, plus the 0.02 eV by which relaxing widened it at the cell's k-point.", "With r²SCAN, VASP also relaxed the states that are stable or nearly so in a larger supercell, of 168 atoms whose images lie 13.9 Å apart, and corrected them likewise. That changed their energies by −0.05 eV at +2, −0.07 eV at +1, −0.03 eV at 0, −0.03 eV at −1, −0.07 eV at −2 and −0.06 eV at −3. HSE06 wasn't run in that cell, and its energies at those charges are given the same changes.", "As the Fermi level rises through the gap, the defect's charge goes from +2 to +1, then 0, then −1, then −2, then −3. (+2/+1) lies 2.23 eV above the valence-band top and 3.56 eV below the conduction-band bottom. (+1/0) lies 3.39 eV above the valence-band top and 2.40 eV below the conduction-band bottom. (0/−1) lies 3.82 eV above the valence-band top and 1.97 eV below the conduction-band bottom. (−1/−2) lies 4.61 eV above the valence-band top and 1.18 eV below the conduction-band bottom. (−2/−3) lies 5.64 eV above the valence-band top and 0.15 eV below the conduction-band bottom.", "Counting from the valence-band top, the study from r²SCAN's energies, in HSE06's gap of 5.77 eV on r²SCAN's structure, has (+2/+1) at 1.89 eV; (+1/0) at 3.09 eV; (0/−1) at 3.54 eV; (−1/−2) at 4.45 eV; (−2/−3) at 5.43 eV.", "At a charge of +2, with four unpaired electrons and 95% of the atoms' spin on one Fe, it has 5 N at 2.12 to 2.32 Å. At a charge of +1, with three unpaired electrons and 92% of the atoms' spin on one Fe, it has 4 N at 1.98 to 2.38 Å and 1 C at 2.11 Å. At a charge of 0, with two unpaired electrons and 84% of the atoms' spin on one Fe, it has 3 N at 1.99 to 2.35 Å and 2 C at 2.02 to 2.09 Å. At a charge of −1, with three unpaired electrons and 88% of the atoms' spin on one Fe, it has 3 C at 2.02 to 2.06 Å and 3 N at 2.03 to 2.07 Å. At a charge of −2, with two unpaired electrons and 87% of the atoms' spin on one Fe, it has 3 C at 1.91 to 1.95 Å and 3 N at 2.10 to 2.20 Å, and 2 C atoms have moved 0.7 Å towards it.", "The defect's own relaxation in HSE06 gained 0.03 eV at +3, 0.03 eV at +2, 0.08 eV at +1, 0.05 eV at 0, 0.03 eV at −1, 0.04 eV at −2, 0.03 eV at −3 and 0.05 eV at −4.", "At a charge of 0 the defect can capture a hole from the valence-band top, which frees 3.39 eV. The atoms then move, by 3.3 amu^½ Å in mass-weighted distance, and give 1.38 eV to phonons, so the emission peaks at 2.01 eV. Of that relaxation, 0.27 eV is the correction for the cell's size, mostly for the ions' polarisation beyond it. The motion and its forces are only those within the cell. By the forces that set off that motion, the phonons' mean energy is 80 meV, and so the Huang–Rhys factor is 17. That makes the band 0.78 eV wide at half its height in the cold, and 0.82 eV at 300 K. The two states' parabolas cross 0.73 eV up, which is the classical barrier to capture without light. Any error in HSE06's gap passes into these energies. Stiff modes rule the phonons' mean energy, so the Huang–Rhys factor is a lower bound. This isn't the light of a transition within Fe's own d or f shells, which wasn't calculated. In our one test, HSE06 put the emission of C in GaN 0.6 eV too low.", "Where Fe has a partly filled d or f shell, its levels are less sure, since its starting structures and spins come from semilocal functionals, and a hybrid too can misplace such a shell. That near the conduction-band bottom, and at so high a charge, (−2/−3) may not lie in the gap at all, given the error of the correction for the cell's size.", "In the study in r²SCAN, the last electron at a charge of −2 and −3 is bound hardly more deeply, if at all, than one that traps itself in the perfect crystal, which gains 1.38 eV with its self-interaction avoided. So it may belong or pass to the host, and those charges may not be stable. HSE06 often makes so wide a gap too narrow, by a few tenths of an eV or, in the widest, by over 2 eV, so levels may lie further from one edge or both than is given, and one just inside the true gap may be missed.", "The functionals r²SCAN, HSE06 and DD-RSH-CAM agree that this defect can turn positive (a donor level) or negative (an acceptor level), but not on its charges: in r²SCAN and HSE06 it is stable at a charge of +2, +1, 0, −1, −2 and −3; in DD-RSH-CAM at +2, +1, −1 and −2. A level counts here however deep it is, and needn't dope the crystal. Further charges may be stable in DD-RSH-CAM. Of the levels that can be compared, (+2/+1) differs most: r²SCAN, HSE06 and DD-RSH-CAM put it 33%, 39% and 51% of the way up their gaps, and differ by 18% of the gap. These results aren't independent: each hybrid starts from r²SCAN's structures and spins and tries no other charge, and r²SCAN takes HSE06's band edges.", "Across a series of dopants between the atoms in this crystal, r²SCAN and HSE06 agree on the trend of the levels that both give as values. Among 5 dopants, 22 pairs of those levels have the same charges and lie at least 5% of the gap apart in some functional, and both put 22 of these pairs in the same order. That leaves out any level that one of them doesn't settle, on which they may agree less. DD-RSH-CAM has too few of those levels to be compared."]}, "run_times": {"this_property": ["Our DFT code, r²SCAN single point (14 atoms, 75 k-points): 8 s on 4 vCPUs (AMD EPYC).", "Our DFT code, HSE06 single point with band energies (14 atoms, 36 k-points, bands at 5 k-points): 26 s on 16 vCPUs (AMD EPYC).", "Our DFT code, r²SCAN single point with band energies (14 atoms, 144 k-points, bands at 4 k-points): 12 s on 4 vCPUs (AMD EPYC).", "Our DFT code, r²SCAN DFPT Γ-point phonons, permittivity and Born charges with their ground state (14 atoms, 75 k-points, further k-points of its own for the field's response): 12 s on 16 vCPUs (AMD EPYC).", "pydefect, finite-size charge corrections, 88 runs: 2 to 4 s each on 4 vCPUs, summing to 3.7 min.", "Its runs, timed or not, include those on the perfect crystal, and the semilocal search for the defect's structures."]}}